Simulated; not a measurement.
{"formula": "CsAlCl4", "space_group": "Pnma", "property": "Seebeck coefficient against doping and temperature", "of": {"carriers": "holes"}, "method": {"name": "Boltzmann equation at a constant relaxation time, on r²SCAN's bands with spin–orbit coupling and without rVV10", "program": "The DFT code and BoltzTraP2 26.3.1", "known_error": "In our only tests with gaps over 1 eV in r²SCAN, on three oxides and TiCoSb, whose gaps reach 2.2 eV, it fell short of all 14 measured coefficients, typically by a third. Our checks add no k-points between the lines that a note describes, so a value can occasionally be off by several times what they show, above all where many bands cross near an edge, as in a supercell."}, "notes": ["Each mass is that of one parabolic band with as many holes and the same conductivity or Seebeck coefficient.", "The values without an axis are for grains of all orientations side by side.", "While one sign of carrier conducts, the coefficient depends on how the relaxation time changes with energy, and not on its length. The second set of values has scattering in proportion to the density of states, which in doped crystals missed measurements by more, nearly always falling short, and sometimes had the wrong sign.", "Doping only moves the Fermi level in the static crystal's bands, which is crude at 10²¹ per cm³. Phonon drag and polarons are left out, and whether the crystal can be so doped or so heated isn't calculated.", "The remaining notes are on the crystal's structure and ground state.", "The gap of a halide in r²SCAN+rVV10 is typically 25 to 35% too narrow, by our tests."], "caution": "Some of these results are doubtful; see the notes after them.", "structure": {"cell": {"a": 11.567, "b": 6.985, "c": 9.224}, "sites": [["Cs", "4c", 0.1799, 0.25, 0.1698], ["Al", "4c", 0.0736, 0.25, 0.6935], ["Cl", "4c", 0.2226, 0.25, 0.5555], ["Cl", "4c", 0.4148, 0.25, 0.9251], ["Cl", "8d", 0.0832, 0.0032, 0.8316]], "relaxed_in": "r²SCAN+rVV10", "starting_structure": "a measured one from the Crystallography Open Database"}, "values": {"net_doping_per_cm3": [1e+18, 1e+19, 1e+20, 1e+21], "seebeck_coefficient_microvolt_per_K": {"300 K": [714, 516, 318, 122], "600 K": [777, 578, 380, 184], "900 K": [821, 622, 424, 228]}, "seebeck_coefficient_with_scattering_by_density_of_states_microvolt_per_K": {"300 K": [691, 493, 295, 98], "600 K": [748, 549, 350, 150], "900 K": [790, 592, 393, 195]}, "seebeck_coefficient_by_axis_microvolt_per_K": {"a": {"300 K": [728, 531, 337, 194], "600 K": [null, null, null, null], "900 K": [null, null, null, null]}, "b": {"300 K": [710, 511, 312, 110], "600 K": [764, 565, 367, 168], "900 K": [808, 609, 411, 214]}, "c": {"300 K": [754, 556, 360, 184], "600 K": [820, 621, 423, 224], "900 K": [850, 652, 453, 254]}}, "conductivity_over_relaxation_time_1e18_per_ohm_m_s": {"300 K": [0.0052, 0.051, 0.51, 4.2], "600 K": [0.0031, 0.031, 0.3, 2.6], "900 K": [0.002, 0.02, 0.2, 1.8]}, "conductivity_over_relaxation_time_by_axis_1e18_per_ohm_m_s": {"a": {"300 K": [0.0007, 0.0069, 0.067, 0.56], "600 K": [null, null, null, null], "900 K": [null, null, null, null]}, "b": {"300 K": [0.013, 0.13, 1.3, 11], "600 K": [0.0073, 0.073, 0.72, 6.1], "900 K": [0.0045, 0.045, 0.45, 4.0]}, "c": {"300 K": [0.0014, 0.014, 0.14, 1.4], "600 K": [0.0012, 0.012, 0.12, 1.2], "900 K": [0.00095, 0.0095, 0.095, 0.91]}}, "fermi_level_below_the_valence_band_top_eV": {"300 K": [-0.16, -0.1, -0.04, 0.03], "600 K": [-0.38, -0.26, -0.14, -0.01], "900 K": [-0.62, -0.44, -0.27, -0.08]}, "conductivity_mass_in_electron_masses": {"300 K": [5.5, 5.5, 5.6, 6.6], "600 K": [9.2, 9.2, 9.4, 11], "900 K": [14, 14, 14, 15]}, "seebeck_mass_in_electron_masses": {"300 K": [5.5, 5.5, 5.5, 4.6], "600 K": [4.5, 4.5, 4.5, 4.2], "900 K": [4.2, 4.2, 4.2, 4.1]}, "highest_power_factor_over_relaxation_time_1e10_W_per_m_K2_s": {"300 K": 7.6, "600 K": 8.9, "900 K": 9.5}, "doping_at_that_power_factor_per_cm3": {"300 K": 4e+20, "600 K": 9e+20, "900 K": 1e+21}, "seebeck_coefficient_at_that_power_factor_microvolt_per_K": {"300 K": 189, "600 K": 193, "900 K": 228}, "gap_of_these_bands_eV": 6.32}, "ground_state": {"method": "r²SCAN+rVV10", "program": "dft", "energy_above_hull_meV_per_atom": 0, "magnetic_order": "none"}, "notes_on_the_results": {"notes": ["The holes are so heavy that they may hop rather than move in bands, which the calculation assumes.", "The bands have a gap of 6.32 eV, against a gap of 6.33 eV without spin–orbit coupling.", "Within 0.3 eV of their top, the valence bands have maxima at Γ (one valley), at the zone-boundary point k = (0.5, 0, 0) (one valley, 0.02 eV lower), at the zone-boundary point k = (0.5, 0, 0) (one valley, 0.11 eV lower), at the zone-boundary point k = (0, 0, 0.5) (one valley, 0.12 eV lower) and further off at other points. Here k is in the reciprocal axes of the conventional cell. Valleys with a barrier of under 15 meV between them count as one. Where two bands cross, the interpolation can make the crossing look like a valley.", "The sums count the calculated bands' states within 1.2 eV of the band edges, with BoltzTraP2's limit on the Fermi function's argument (fd._FD_XMAX) set to 60. For the second set, our script finds the mean squared velocity at each energy in bins of 0.005 meV, on up to eight randomly shifted k-meshes.", "BoltzTraP2 interpolated the bands from 306 k-points that symmetry leaves distinct, and misses further points near the edges by about 1 meV. The crystal's lattice planes lie up to 11.6 Å apart, so each k-point near a band edge was put on a line of 16 across the zone, at right angles to those planes. As a check, the sums were repeated with lines of half as many, and with a Fourier series that is smoother from one line to the next, each time with other random shifts. That changes the given tables of Seebeck coefficients and conductivities by 5% or less, with a coefficient's size taken as at least 86 μV/K and at most 500. Any that it changes by over 5%, or doesn't give, is null, as is an axis's coefficient wherever its conductivity is. So is any mass or power factor that rests on one, or itself changes by over 10%, or whose best doping isn't settled.", "The highest power factor is sought among the dopings of 10¹⁷ to 10²¹ per cm³ that give the coefficient the carriers' own sign, and leave the Fermi level within 0.5 eV of the gap. At 900 K it is still rising at one of those limits."]}, "run_times": {"this_property": ["r²SCAN single point (24 atoms, 18 k-points): 14 s on 4 vCPUs (AMD EPYC).", "r²SCAN single point (24 atoms, 48 k-points): 9 s on 16 vCPUs (AMD EPYC).", "r²SCAN single point with band energies (24 atoms, 18 k-points, bands at 44 k-points): 17 s on 16 vCPUs (AMD EPYC).", "r²SCAN single point with band energies (24 atoms, 18 k-points, bands at 4 k-points): 12 s on 4 vCPUs (AMD EPYC).", "r²SCAN+SOC single point with band energies, 3 runs (24 atoms, 18 k-points): from 27 s (bands at 16 k-points) to 51 s (bands at 25 k-points) on 16 vCPUs, summing to 1.9 min.", "r²SCAN+SOC single point with band energies, 2 runs (24 atoms, 18 k-points): 1.9 min (bands at 120 k-points) and 4.3 min (bands at 121 k-points) on 16 vCPUs (Intel Xeon).", "BoltzTraP2, band interpolation and Boltzmann transport, 3 runs (24 atoms, 35 bands): from 31 s to 33 s (both of those: 306 irreducible k-points) on 4 vCPUs (AMD EPYC), summing to 97 s.", "BoltzTraP2, band interpolation and search for valleys (24 atoms, 35 bands, 71 irreducible k-points): 2 s on 4 vCPUs (AMD EPYC).", "Together these used 2.4 vCPU-hours."]}}